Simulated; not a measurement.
{"formula": "In2SiTe6", "space_group": "C2/c", "property": "dielectric response", "method": {"name": "r²SCAN perturbation theory for the field, and r²SCAN+rVV10 finite displacements for the vibrations, at 0 K", "program": "dft", "known_error": "In our tests against measurements, in r²SCAN, electronic permittivities of main-group and closed-shell compounds were typically 4% too high (65 crystals), and static ones from 20 to 40 were 16% off (20, mostly measured at room temperature)."}, "notes": ["In our tests on crystals that have gaps under 1.5 eV and no Pb or Bi, the electronic permittivity was up to 40% off.", "The indices and the reflectance, at normal incidence, hold well below the gap and above the vibrations, and the polarisability is by Clausius and Mossotti's relation. A single permittivity is a mean over directions, and the single index and the reflectance follow from the mean electronic permittivity. The principal indices are listed lowest first, and the birefringence is their spread.", "Tensors have x along a and y in the plane of a and b, and a Born tensor is that of the atom at its site's listed position, with a row for each direction of the field. An element's sites are numbered in the structure's order.", "The listed frequencies are harmonic, at Γ and transverse, with each degenerate set given once. Stability away from Γ wasn't calculated.", "The values leave out spin–orbit coupling.", "The remaining notes are on the crystal's structure and ground state.", "Without spin–orbit coupling, a narrow gap in r²SCAN+rVV10 of a compound of Sb, Te, Hg or Tl can be too wide as well as too narrow."], "caution": "Some of these results are doubtful; see the notes after them.", "structure": {"cell": {"a": 14.443, "b": 13.698, "c": 7.858, "beta": 119.9}, "sites": [["In", "8f", 0.2024, 0.1084, 0.4513], ["Si", "4e", 0, 0.356, 0.25], ["Te", "8f", 0.0827, 0.0578, 0.6365], ["Te", "8f", 0.1176, 0.4469, 0.5633], ["Te", "8f", 0.1325, 0.2655, 0.1828]], "relaxed_in": "r²SCAN+rVV10", "starting_structure": "a calculated one from the Alexandria database"}, "values": {"static_permittivity": 30.0, "electronic_permittivity": 10.4, "ionic_permittivity": 19.6, "refractive_index": 3.22, "principal_refractive_indices": [2.792, 3.136, 3.684], "birefringence": 0.892, "reflectance_below_the_gap": 0.277, "electronic_polarisability_Å3_per_formula_unit": 61.0, "static_permittivity_tensor": [[22.8, 0, 11.5], [0, 35.9, 0], [11.5, 0, 31.3]], "electronic_permittivity_tensor": [[13.2, 0, 1.46], [0, 9.83, 0], [1.46, 0, 8.19]], "born_charges_e": [{"site": "In", "mean": 3.43, "tensor": [[3.58, 0.47, 0.36], [0.49, 3.51, 0.11], [0.3, 0.72, 3.2]]}, {"site": "Si", "mean": 2.36, "tensor": [[3.04, 0, 0.51], [0, 1.64, 0], [1.21, 0, 2.4]]}, {"site": "Te1", "mean": -1.26, "tensor": [[-1.32, -0.29, 0.11], [-0.24, -1.05, 0.67], [0.29, 1.0, -1.4]]}, {"site": "Te2", "mean": -1.58, "tensor": [[-1.72, -0.42, -0.51], [0.33, -1.35, -0.39], [-0.66, -0.38, -1.67]]}, {"site": "Te3", "mean": -1.77, "tensor": [[-2.06, 0.58, -0.22], [0.06, -1.93, -0.21], [-0.53, -0.16, -1.33]]}], "infrared_active_frequencies_cm-1": [17, 25, 26, 38, 38, 51, 57, 60, 63, 64, 80, 82, 94, 100, 117, 118, 150, 157, 164, 186, 188, 318, 354, 368], "permittivity_that_each_adds": [3.59, 6.7, 4.0, 0.01, 0.1, 1.38, 0.0, 1.09, 1.0, 0.29, 0.25, 0.01, 0.0, 0.0, 0.12, 0.0, 0.0, 0.18, 0.2, 0.34, 0.0, 0.06, 0.15, 0.1], "other_optical_frequencies_cm-1": [35, 35, 38, 47, 50, 58, 65, 67, 71, 72, 76, 84, 85, 95, 104, 123, 127, 147, 161, 164, 175, 177, 188, 190, 323, 358, 368], "highest_polar_longitudinal_frequency_cm-1": 375}, "ground_state": {"method": "r²SCAN+rVV10", "program": "dft", "energy_above_hull_meV_per_atom": 121, "magnetic_order": "none"}, "notes_on_the_results": {"notes": ["The least direct gap is only 1.06 eV in r²SCAN+rVV10, whose gaps are usually too narrow, so the electronic permittivity and the figures that grow with it may be too large. In our tests r²SCAN's ε∞ was 7% above measurement in GaAs, but 29% in Cu₂O, whose band edge has d states.", "Of the 19.6 that the ions add to the mean permittivity, 6.70 comes from the vibration at 25 cm⁻¹ (kinetic energy 67% In and 32% Te), 4.00 from that at 26 cm⁻¹ (57% Te and 41% In) and 3.59 from that at 17 cm⁻¹ (64% Te and 36% In). The polar vibrations' mean frequency, weighted by what each adds and taken over inverse squares, is 25 cm⁻¹.", "The lowest optical vibration's kinetic energy is 64% Te and 36% In, and the highest one's 89% Si and 11% Te.", "The lowest frequency is too near zero to tell whether the crystal would distort, since for such a vibration a real one under 20 cm⁻¹ can't be told from an imaginary one.", "The structure's symmetry forbids piezoelectricity."]}, "run_times": {"this_property": ["r²SCAN+rVV10 finite-difference Γ-point phonons with their ground state, 2 runs (18 atoms): 8.7 min (36 k-points) and 18 min (144 k-points) on 16 vCPUs.", "r²SCAN DFPT permittivity and Born charges with their ground state (18 atoms, 36 k-points, further k-points of its own for the field's response): 15 min on 4 vCPUs (Intel Xeon Platinum 8259CL).", "Together these used 8.1 vCPU-hours."]}}